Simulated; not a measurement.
{"formula": "K2Tl2S3", "space_group": "C2/m", "property": "spin–orbit splittings at the band edges", "method": {"name": "r²SCAN with spin–orbit coupling", "program": "dft", "known_error": "In our tests on 11 semiconductors with no atom heavier than tellurium, r²SCAN's split-off energies were typically 5% under the measured ones (in Carrier and Wei, arXiv:cond-mat/0403409), while its gaps are usually too narrow, and its spin splittings have had only one test against measurement (Sakano et al., arXiv:1205.3005)."}, "notes": ["The bands, and so the gap, were made self-consistent with spin–orbit coupling, with no atom moved.", "The crystal has an inversion, which with time reversal keeps every level twofold, so no band's spins are split.", "Coordinates of k are in the reciprocal axes of the conventional cell.", "The remaining notes are on the crystal's structure and ground state.", "Without spin–orbit coupling, a narrow gap in r²SCAN+rVV10 of a compound of Sb, Te, Hg or Tl can be too wide as well as too narrow."], "structure": {"cell": {"a": 15.083, "b": 4.276, "c": 7.423, "beta": 111}, "sites": [["K", "4i", 0.3866, 0, 0.1414], ["Tl", "4i", 0.156, 0, 0.3166], ["S", "2a", 0, 0, 0], ["S", "4i", 0.2268, 0, 0.7085]], "relaxed_in": "r²SCAN+rVV10", "starting_structure": "a calculated one from the Alexandria database"}, "values": {"r²SCAN_gap_without_the_coupling_eV": 0.78, "r²SCAN_gap_with_the_coupling_eV": 0.78, "valence_top_at": "near k = (0.97, 0.2, 0.01)", "conduction_bottom_at": "near k = (0.29, 0, 0.12)", "valence_spin_splitting_meV": 0, "valence_spin_splitting_coefficient_α_eV_Å": 0, "conduction_spin_splitting_meV": 0, "conduction_spin_splitting_coefficient_α_eV_Å": 0}, "ground_state": {"method": "r²SCAN+rVV10", "program": "dft", "energy_above_hull_meV_per_atom": 80, "magnetic_order": "none"}, "notes_on_the_results": {"notes": ["Without the coupling, neither edge is a threefold level that lies clear of the other bands, so no split-off energy is given."]}, "run_times": {"this_property": ["r²SCAN single point, 2 runs (7 atoms): 7 s (48 k-points) and 11 s (200 k-points) on 4 vCPUs (Intel Xeon).", "r²SCAN single point with band energies (7 atoms, 120 k-points, bands at 182 k-points): 4 s on 16 vCPUs (AMD EPYC).", "r²SCAN single point with band energies, 2 runs (7 atoms, 120 k-points): 9 s (bands at 20 k-points) and 10 s (bands at 45 k-points) on 4 vCPUs (Intel Xeon).", "r²SCAN+SOC single point with band energies (7 atoms, 80 k-points, with a search for the band edges over many further k-points): 7 s on 16 vCPUs (Intel Xeon).", "Together these used 5.4 vCPU-minutes."]}}